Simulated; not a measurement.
{"material": "amorphous SiO₂/largely crystalline HfO₂ with an oxide layer of 50% Lu and 50% Sc", "family": "dipole layers between amorphous silica and largely crystalline hafnia", "design": {"dopant": "Sc", "codopant": "Lu", "share": 50}, "added_cations_1e14_per_cm2": {"Lu": 3.63, "Sc": 3.63}, "method": "Learned potentials made this structure. NEP89 quenched the two films, and PET-MAD relaxed them, and then, with every mass set to 25 u, melted the middle of the stack at 5000 K, held it at 3200 K for 4.5 ps, cooled it to 1400 K in 9 ps and then to 100 K, and relaxed it. r²SCAN at 500 eV (PAW, Γ point, dipole correction) then relaxed it for up to 12 steps, towards 0.12 eV/Å. Atoms tagged 0 stayed where the potentials put them, and those tagged 2 moved as one body. The undoped stacks' and crystalline oxides' values were calculated beforehand in the DFT code, with the same PAW files. A threshold shift is the vacuum step of a blank, which is the same stack with a layer of HfO₂, less this stack's.", "check_against_measurements": "This method missed its check: for six elements, differences between mean shifts were 0.32 V off, where 0.25 was allowed and predicting no change gives 0.44. That supports a large change's direction, and not its size. The other quantities are unchecked. No measured shift was compared for Lu. Measured with Sc alone, in other stacks: −0.05 V for a whole film of its oxide, with fixed charge taken out (Adachi et al., ECS Transactions 11(4), 157, 2007).", "limits": "There is no silicon channel, gate metal or fixed charge, and the layer was put at the interface by hand. The potentials have no explicit long-range electrostatics. PET-MAD's energies favour large dipoles more than r²SCAN's do, so it probably exaggerates differences between layers. The slab's free faces can set its gap. The melt's height is fixed by an assumed volume for each oxide, which the added thickness mostly repeats.", "note": "This is one small glass. Its step scatters from glass to glass by 0.6 to 1.2 V, depending on the layer, so only the mean of many is a prediction. A state's shares are as the DFT code divides it among the atoms, and another division would give other shares.", "zero_of_the_shifts": "The blank only adds HfO₂ to HfO₂, which should shift nothing, yet its vacuum step lies 0.26 ± 0.05 V from that of the stack with no layer, for an unknown cause. So the zero of these shifts is unsure by about that much, and those from the blank were mostly more negative than the measured ones. This layer's mean shift is negative from the blank and positive from the stack with no layer, so the calculation doesn't show which way it moves a threshold.", "threshold_shift_of_all_cells_V": {"mean": -0.151, "standard_error": 0.079, "cells": 128, "mean_from_the_stack_with_no_layer": 0.113}, "r2SCAN": {"vacuum_step_hafnia_less_silica_eV": -1.14, "slab_gap_eV": 4.336, "highest_filled_state_shares": {"O": 0.93, "Si": 0.01, "Hf": 0.03, "Lu": 0.01, "Sc": 0.02}, "lowest_empty_state_shares": {"O": 0.41, "Si": 0.01, "Hf": 0.47, "Lu": 0.01, "Sc": 0.1}, "threshold_shift_V": -0.321, "largest_force_left_eV_per_angstrom": 0.074, "dopants": {"Lu": {"effective_coordination_number": 5.44, "oxygen_bond_angstrom": 2.249, "share_of_its_oxygens_on_Si": 0.61, "share_of_its_oxygens_on_Hf": 0.48}, "Sc": {"effective_coordination_number": 4.47, "oxygen_bond_angstrom": 2.031, "share_of_its_oxygens_on_Si": 0.71, "share_of_its_oxygens_on_Hf": 0.35}}, "Si_O_Si_bridges": 39, "oxygens_on_one_Si": 18, "O_O_bonds": 0}, "structure_from_the_learned_potentials": {"cell_angstrom": [10.5, 10.5, 29.0], "elements": "O Si O O O O O O O O O O O Si Si Si O O Si Si O O O O Si Si O Si Si O Si O Si O O O O Si O Si Si O O O Si O O O O O Si O O O O O O O Si O Si O Si O O Si Si Si Si O O O Hf O O Hf Hf O O O O O O O O O O O O Hf O O O Hf O Hf O O O O O O Hf O Hf O O Hf Hf Hf O O Hf O O O Hf Hf O O O O Hf O Hf Hf O Hf O Hf O Hf O O Hf Hf O O O Hf O O O Hf Lu Lu O Sc Lu O O Sc O O O O O O Lu Sc Sc O O O", "tags": "01100111000100001100110111110001100100111000001010010110000111100011001111121122222111212221111211212221112211212222112211212122112221122211121211111111111111111111", "positions_angstrom": [[9.02, 7.674, 6.219], [9.332, 7.582, 12.029], [3.518, 5.275, 10.424], [6.569, 7.898, 8.828], [5.704, 0.952, 7.87], [2.292, 9.23, 13.021], [9.669, 5.956, 12.162], [2.238, 1.745, 10.058], [7.184, 9.766, 6.281], [5.627, 4.313, 5.652], [6.888, 3.154, 7.537], [9.584, 4.212, 10.215], [9.786, 10.264, 6.178], [10.114, 6.482, 6.557], [3.222, 9.884, 6.499], [6.782, 3.162, 5.909], [0.233, 8.344, 11.752], [4.145, 4.487, 15.496], [4.653, 4.762, 6.918], [9.652, 3.538, 6.193], [5.858, 6.112, 10.619], [0.94, 5.999, 10.368], [3.261, 10.345, 8.051], [5.833, 2.392, 9.967], [5.493, 4.55, 14.572], [2.443, 6.366, 10.0], [1.888, 9.77, 10.263], [1.76, 8.835, 11.58], [9.175, 4.836, 8.815], [6.327, 1.685, 5.418], [5.993, 0.391, 6.346], [7.098, 10.303, 10.065], [5.324, 10.211, 13.14], [0.166, 2.249, 6.052], [3.303, 5.57, 6.494], [5.037, 5.525, 13.249], [5.41, 5.811, 7.884], [2.508, 6.942, 6.911], [9.72, 6.798, 15.445], [6.515, 1.073, 10.891], [7.712, 8.876, 9.535], [2.224, 7.022, 8.503], [3.272, 8.268, 6.418], [9.987, 6.098, 8.149], [8.67, 9.215, 6.709], [1.891, 0.118, 5.877], [8.379, 8.032, 10.761], [4.352, 3.371, 7.755], [7.551, 1.835, 11.826], [10.084, 5.055, 5.746], [0.534, 0.724, 6.581], [2.81, 7.59, 11.101], [1.067, 7.062, 6.199], [5.228, 0.57, 11.753], [9.54, 2.157, 14.284], [8.748, 9.251, 8.331], [8.274, 3.358, 5.337], [9.363, 3.619, 7.776], [5.638, 2.512, 8.343], [3.444, 2.857, 12.066], [8.862, 8.103, 15.025], [6.734, 0.072, 13.91], [0.079, 4.962, 11.224], [4.597, 10.316, 5.778], [0.81, 0.624, 8.21], [6.348, 6.304, 9.084], [2.005, 2.447, 11.564], [0.728, 2.146, 14.132], [2.168, 0.381, 9.1], [7.698, 5.417, 9.079], [8.572, 7.995, 13.395], [1.227, 1.517, 12.689], [0.302, 7.618, 18.313], [0.251, 3.871, 16.738], [5.778, 9.01, 17.966], [2.07, 0.792, 23.23], [2.07, 10.279, 19.523], [0.303, 3.642, 19.83], [3.819, 7.191, 23.662], [3.819, 9.998, 23.603], [7.318, 10.0, 23.61], [7.321, 1.941, 23.661], [3.82, 4.749, 23.608], [7.315, 8.899, 19.98], [7.301, 3.669, 20.053], [0.356, 6.17, 19.691], [9.06, 4.795, 21.654], [3.876, 8.705, 16.221], [9.069, 7.517, 21.846], [9.069, 0.795, 23.233], [5.568, 10.043, 21.649], [1.466, 3.527, 14.484], [5.855, 3.21, 13.626], [5.594, 10.256, 19.536], [0.329, 8.859, 20.007], [2.07, 6.043, 23.235], [9.021, 6.335, 17.895], [1.042, 3.784, 11.697], [9.059, 10.044, 21.648], [7.362, 0.906, 19.425], [7.318, 4.751, 23.616], [5.569, 4.795, 21.653], [5.571, 0.794, 23.234], [5.576, 3.55, 18.093], [5.591, 5.07, 19.497], [6.924, 4.819, 15.317], [3.82, 1.939, 23.66], [0.321, 3.38, 22.134], [0.527, 2.478, 18.195], [2.134, 5.114, 19.488], [2.067, 4.791, 21.652], [1.879, 8.929, 17.998], [3.822, 8.629, 22.132], [2.071, 2.264, 21.843], [5.57, 7.516, 21.849], [2.067, 10.04, 21.647], [3.823, 7.716, 18.006], [8.935, 4.96, 19.529], [0.318, 9.999, 23.6], [0.321, 7.191, 23.66], [3.857, 8.888, 19.786], [0.378, 0.909, 19.793], [0.32, 8.628, 22.13], [3.878, 0.918, 19.897], [7.32, 3.384, 22.137], [9.171, 10.325, 19.532], [7.321, 7.193, 23.663], [3.821, 3.38, 22.134], [8.505, 3.791, 17.892], [7.201, 2.27, 17.931], [0.322, 1.94, 23.659], [9.068, 6.045, 23.238], [5.572, 2.267, 21.848], [7.319, 6.212, 19.747], [7.345, 7.661, 18.236], [5.571, 6.044, 23.238], [9.07, 2.268, 21.846], [0.319, 4.749, 23.606], [2.064, 6.381, 17.647], [3.904, 2.339, 18.477], [2.177, 1.246, 18.001], [2.07, 7.514, 21.845], [9.435, 1.222, 17.789], [7.319, 8.634, 22.134], [8.934, 4.979, 16.104], [4.994, 3.994, 11.602], [7.448, 1.406, 16.062], [4.703, 7.019, 11.981], [5.828, 9.966, 15.988], [3.828, 3.66, 20.041], [7.481, 8.309, 15.963], [7.434, 1.971, 13.811], [1.052, 1.002, 15.298], [5.267, 8.65, 12.773], [3.786, 6.187, 19.642], [4.32, 0.112, 14.378], [9.147, 8.904, 18.101], [9.819, 9.402, 15.244], [2.454, 9.814, 14.976], [2.188, 4.521, 16.023], [9.477, 0.696, 15.828], [5.582, 6.516, 17.936], [5.333, 1.01, 17.732], [2.444, 3.74, 17.942]]}, "structure_after_r2SCAN": {"cell_angstrom": [10.5, 10.5, 29.0], "elements": "O Si O O O O O O O O O O O Si Si Si O O Si Si O O O O Si Si O Si Si O Si O Si O O O O Si O Si Si O O O Si O O O O O Si O O O O O O O Si O Si O Si O O Si Si Si Si O O O Hf O O Hf Hf O O O O O O O O O O O O Hf O O O Hf O Hf O O O O O O Hf O Hf O O Hf Hf Hf O O Hf O O O Hf Hf O O O O Hf O Hf Hf O Hf O Hf O Hf O O Hf Hf O O O Hf O O O Hf Lu Lu O Sc Lu O O Sc O O O O O O Lu Sc Sc O O O", "tags": "01100111000100001100110111110001100100111000001010010110000111100011001111121122222111212221111211212221112211212222112211212122112221122211121211111111111111111111", "positions_angstrom": [[9.02, 7.674, 6.219], [9.456, 7.529, 11.889], [3.539, 5.246, 10.338], [6.569, 7.898, 8.828], [5.704, 0.952, 7.87], [2.343, 9.18, 13.051], [9.754, 5.906, 12.125], [2.308, 1.769, 9.984], [7.184, 9.766, 6.281], [5.627, 4.313, 5.652], [6.888, 3.154, 7.537], [9.56, 4.191, 10.208], [9.786, 10.264, 6.178], [10.114, 6.482, 6.557], [3.222, 9.884, 6.499], [6.782, 3.162, 5.909], [0.328, 8.307, 11.605], [4.531, 4.489, 15.344], [4.653, 4.762, 6.918], [9.652, 3.538, 6.193], [5.854, 6.119, 10.598], [0.97, 5.948, 10.313], [3.261, 10.345, 8.051], [5.88, 2.412, 9.941], [5.798, 4.494, 14.328], [2.468, 6.351, 9.973], [1.978, 9.809, 10.303], [1.847, 8.83, 11.588], [9.175, 4.836, 8.815], [6.327, 1.685, 5.418], [5.993, 0.391, 6.346], [7.099, 10.257, 10.059], [5.326, 10.279, 13.001], [0.166, 2.249, 6.052], [3.303, 5.57, 6.494], [5.275, 5.542, 13.126], [5.41, 5.811, 7.884], [2.508, 6.942, 6.911], [10.309, 6.718, 15.19], [6.562, 1.071, 10.835], [7.724, 8.851, 9.52], [2.224, 7.022, 8.503], [3.272, 8.268, 6.418], [9.987, 6.098, 8.149], [8.67, 9.215, 6.709], [1.891, 0.118, 5.877], [8.44, 7.964, 10.683], [4.352, 3.371, 7.755], [7.663, 1.822, 11.691], [10.084, 5.055, 5.746], [0.534, 0.724, 6.581], [2.852, 7.562, 11.079], [1.067, 7.062, 6.199], [5.202, 0.645, 11.63], [9.68, 2.355, 14.106], [8.748, 9.251, 8.331], [8.274, 3.358, 5.337], [9.363, 3.619, 7.776], [5.638, 2.512, 8.343], [3.502, 2.924, 11.999], [9.359, 7.984, 14.81], [6.814, 0.067, 13.619], [0.121, 4.909, 11.163], [4.597, 10.316, 5.778], [0.81, 0.624, 8.21], [6.348, 6.304, 9.084], [2.101, 2.448, 11.475], [0.845, 2.319, 13.979], [2.168, 0.381, 9.1], [7.698, 5.417, 9.079], [8.792, 7.958, 13.278], [1.372, 1.528, 12.648], [0.712, 7.178, 17.666], [0.655, 3.802, 16.679], [6.173, 8.501, 17.489], [2.562, 0.266, 22.629], [2.54, 9.735, 18.878], [0.819, 3.111, 19.286], [4.311, 6.665, 23.061], [4.311, 9.472, 23.002], [7.81, 9.474, 23.009], [7.813, 1.415, 23.06], [4.312, 4.223, 23.007], [7.77, 8.4, 19.437], [7.835, 3.097, 19.426], [0.816, 5.696, 19.082], [9.551, 4.269, 21.053], [4.3, 8.306, 15.757], [9.56, 6.991, 21.246], [9.56, 0.269, 22.632], [6.06, 9.517, 21.048], [1.411, 3.802, 14.225], [5.872, 3.128, 13.386], [6.067, 9.792, 19.001], [0.885, 8.37, 19.403], [2.562, 5.517, 22.634], [9.464, 5.964, 17.364], [1.064, 3.71, 11.577], [9.55, 9.518, 21.047], [7.814, 0.401, 18.971], [7.809, 4.225, 23.015], [6.06, 4.269, 21.052], [6.062, 0.268, 22.633], [5.979, 3.098, 17.531], [6.072, 4.587, 18.924], [7.363, 4.581, 14.799], [4.311, 1.413, 23.059], [0.812, 2.854, 21.534], [1.091, 1.989, 17.546], [2.547, 4.612, 18.959], [2.559, 4.265, 21.051], [2.09, 8.641, 17.166], [4.313, 8.103, 21.53], [2.562, 1.738, 21.242], [6.062, 6.99, 21.248], [2.559, 9.514, 21.046], [4.411, 7.169, 17.445], [9.479, 4.478, 18.855], [0.809, 9.473, 22.999], [0.812, 6.665, 23.059], [4.22, 8.347, 19.164], [0.93, 0.451, 19.105], [0.812, 8.102, 21.529], [4.314, 0.4, 19.333], [7.811, 2.858, 21.536], [9.655, 9.93, 18.993], [7.813, 6.667, 23.062], [4.312, 2.854, 21.533], [8.726, 3.547, 17.17], [7.66, 1.915, 17.561], [0.813, 1.414, 23.058], [9.56, 5.519, 22.637], [6.064, 1.741, 21.247], [7.817, 5.672, 19.204], [7.824, 7.22, 17.757], [6.062, 5.518, 22.637], [9.562, 1.742, 21.245], [0.81, 4.223, 23.004], [2.54, 6.008, 17.109], [4.379, 1.842, 17.924], [2.761, 0.683, 17.277], [2.561, 6.988, 21.244], [9.758, 0.985, 17.367], [7.811, 8.108, 21.533], [9.484, 4.652, 15.472], [5.071, 4.019, 11.45], [7.781, 1.188, 15.63], [4.736, 7.043, 11.966], [6.144, 9.574, 15.574], [4.295, 3.14, 19.476], [7.949, 8.077, 15.675], [7.52, 2.033, 13.661], [1.175, 1.293, 15.268], [5.294, 8.708, 12.642], [4.263, 5.645, 19.034], [4.419, 0.086, 14.326], [9.602, 8.523, 17.612], [10.302, 9.312, 14.947], [2.619, 9.662, 15.109], [2.571, 4.43, 15.746], [9.672, 0.588, 15.401], [6.107, 6.035, 17.378], [5.852, 0.539, 17.263], [2.922, 3.236, 17.391]]}, "run_times": ["melt and quench of 2 cells with the learned potential PET-MAD, 64 runs (164 atoms): 2,068 to 5,318 s each on 4 vCPUs (AMD EPYC, Intel Xeon).", "r²SCAN relaxation, 128 runs (164 atoms): 130 to 958 s each on 16 vCPUs (AMD EPYC, Intel Xeon).", "HSE06 single point, 4 runs (164 atoms): 495 to 709 s each on 16 vCPUs (AMD EPYC)."]}